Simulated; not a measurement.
{"formula": "Li2USe3", "space_group": "C2/m", "property": "electric field gradients and quadrupole couplings", "method": {"name": "r²SCAN", "program": "dft", "known_error": "In our tests on 74 crystals, none a known magnet or with a U, 83 quadrupole couplings lay typically 10% from the measured ones, but small ones can be far off, and in four salts with nearly degenerate d orbitals Fe's Mössbauer splittings were mostly 1.6 to 3 times too large."}, "notes": ["The gradients are for atoms at rest. Vzz is the tensor's principal value of largest size. A coupling is the size of eQVzz/h, for the isotope's tabulated quadrupole moment Q (Stone, IAEA, INDC(NDS)-0833, 2021). A site's number counts its element's sites in the structure's order.", "Spin–orbit coupling is left out, which can move the gradients at and beside U. In our tests it moved some heavy elements' by next to nothing, and Bi's in Bi₂Se₃ by over half.", "The gradients are those of the magnetic state, whose order, uneven filling of the orbitals or slight distortion can give a site a gradient or an asymmetry that the structure's symmetry forbids. Where it makes a site's atoms differ, the largest is given. An NQR line leaves out the hyperfine field of that order, which would split it.", "The remaining notes are on the crystal's structure and ground state.", "A partly filled 5f shell has several states in r²SCAN, and a calculation can end in one that is up to 0.1 eV per atom above the lowest, with another gap and another ranking of the magnetic orders.", "The ground state's moments on uranium are the spins alone, without the orbital moments that spin–orbit coupling brings. The real moments on uranium, and their order, may be quite different, or they may vanish.", "r²SCAN puts the filled 5f levels of uranium too high and the empty ones too low, which can close a gap, and then makes its magnetic order unreliable.", "r²SCAN can give a metal moments that are too large, or that the real one lacks, and can choose the wrong order."], "caution": "Some of these results are doubtful; see the notes after them.", "structure": {"cell": {"a": 7.029, "b": 12.192, "c": 6.853, "beta": 110.02}, "sites": [["Li", "2a", 0, 0, 0], ["Li", "2d", 0, 0.5, 0.5], ["Li", "4g", 0, 0.3316, 0], ["U", "4h", 0, 0.1666, 0.5], ["Se", "4i", 0.2425, 0, 0.7541], ["Se", "8j", 0.2471, 0.1699, 0.2515]], "relaxed_in": "r²SCAN", "starting_structure": "a calculated one, made by putting other elements into a structure from the Materials Project or the Crystallography Open Database and relaxing it with the learned potential PET-OMat"}, "values": {"sites": {"Li1": {"Vzz_1e21_V_per_m2": -0.05, "asymmetry": 0.21, "Vzz_axis": "towards a neighbouring Se", "isotope": "7Li", "quadrupole_coupling_size_MHz": 0.051, "highest_NQR_line_MHz": 0.026}, "Li2": {"Vzz_1e21_V_per_m2": 0.01}, "Li3": {"Vzz_1e21_V_per_m2": 0.02}, "U": {"Vzz_1e21_V_per_m2": null}, "Se1": {"Vzz_1e21_V_per_m2": 1.73, "asymmetry": 0.0}, "Se2": {"Vzz_1e21_V_per_m2": 1.84, "asymmetry": 0.66}}}, "ground_state": {"method": "r²SCAN", "program": "dft", "energy_above_hull_meV_per_atom": 0, "magnetic_order": "ferromagnetic", "kind_of_order_is_decided_in_this_method": false}, "notes_on_the_results": {"notes": ["In 10²¹ V/m², Vzz comes out as +2.15 (asymmetry 0.47) at U. That isn't given as a value, since the f shell may be partly filled, and this calculation can't be relied on for which of its orbitals are filled.", "At Se1 and Se2, a coarser mesh of k-points may change the gradient by up to a quarter, or by 0.04 × 10²¹ V/m² where it is small.", "At Li2 the asymmetry comes out as 0.45, with Vzz at 64° to its shortest bond (to Se), and 7Li's coupling and highest NQR line as 0.014 and 0.007 MHz. Only Vzz is given as a value, and it shows only that the gradient is near zero, since in a metal so small a one may be mostly the k-mesh's noise.", "At Li3 the asymmetry comes out as 0.12, with Vzz towards a neighbouring Se, and 7Li's coupling and highest NQR line as 0.021 and 0.011 MHz. Only Vzz is given as a value, and it shows only that the gradient is near zero, since in a metal so small a one may be mostly the k-mesh's noise.", "The remaining notes are on the crystal's structure and ground state.", "The magnetic order is undecided, since the lowest states are too close to rank with confidence.", "The ground state's bands, in r²SCAN, touch or overlap only slightly, and that functional can close a real gap."]}, "run_times": {"this_property": ["r²SCAN single point with electric field gradients, 2 runs (12 atoms, spin-polarised): 82 s (320 k-points) and 3.4 min (810 k-points) on 16 vCPUs."]}}